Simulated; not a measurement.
{"formula": "Sr3Pt2In2", "space_group": "Pbcm", "property": "pair of antisites", "of": {"defect": "In and Pt on each other's sites", "charge": 0}, "method": {"name": "r²SCAN supercell, relaxed in a fixed cell", "program": "dft", "known_error": "It wasn't checked against measurement; in our tests larger cells changed it by up to 0.52 eV, and may change it by more where the two atoms aren't neighbours or leave their sites."}, "notes": ["Two nearby atoms of unlike elements, from among In, Pt and Sr, were exchanged in a supercell of 56 atoms that repeats every 10.5 Å, and all atoms were relaxed in the fixed cell.", "An element's sites are numbered in the order in which the structure lists them.", "The values leave out spin–orbit coupling."], "structure": {"cell": {"a": 6.226, "b": 8.462, "c": 14.8}, "sites": [["Sr", "4d", 0.1254, 0.2509, 0.25], ["Sr", "8e", 0.3466, 0.6025, 0.0938], ["Pt", "8e", 0.1343, 0.5357, 0.5943], ["In", "4c", 0.1302, 0.25, 0], ["In", "4d", 0.3619, 0.9035, 0.25]], "relaxed_in": "r²SCAN", "starting_structure": "a calculated one from the Alexandria database"}, "values": {"energy_to_exchange_two_nearby_atoms_eV": 0.69}, "ground_state": {"method": "r²SCAN", "program": "dft", "energy_above_hull_meV_per_atom": 4, "magnetic_order": "none"}, "notes_on_the_results": {"notes": ["The cheapest pair that stays exchanged is In2–Pt (2.75 Å), whose exchange takes 0.69 eV.", "The mean distance to the atoms that were nearest to each site goes from 2.75 to 2.71 Å with Pt on In2's site (1 In and 1 Pt) and from 2.79 to 2.88 Å with In on Pt's site (2 In and 1 Pt, which end at 2.72 to 3.00 Å).", "A learned potential (PET-OMat) gave DFT its first guesses, and found no other low minimum by pushing the atoms around this pair, leaving aside any in which it goes back. Also relaxed: In1–Pt (2.79 Å), 0.90 eV higher; In1–Pt (2.82 Å), 1.06 eV higher; In1–Sr2 (3.75 Å), 1.23 eV higher; In1–Sr1 (3.70 Å), 1.24 eV higher; In1–Sr2 (3.56 Å), 1.32 eV higher; In2–Sr1 (3.29 Å), 1.55 eV higher; Pt–Sr2 (5.62 Å) from its first guess, 2.31 eV higher; another Pt–Sr2 (5.62 Å) from its first guess, 2.31 eV higher; Pt–Sr1 (5.64 Å), 2.49 eV higher; Pt–Sr2 (5.62 Å) from a pushed guess, 2.60 eV higher; another Pt–Sr2 (5.62 Å) from a pushed guess, 2.60 eV higher; Pt–Sr2 (5.69 Å), 3.26 eV higher. Part of that comparison is only on the relaxation's coarser k-points. Pt–Sr2 (3.21 Å), Pt–Sr2 (3.33 Å), Pt–Sr2 (3.13 Å), Pt–Sr2 (3.44 Å) and Pt–Sr1 (3.34 Å) don't count, since on relaxing one of the two atoms goes back to its own site. Further pairs were relaxed only with that potential, which puts In1–Sr2 (3.51 Å), In2–Sr1 (3.44 Å), In2–Sr2 (3.39 Å) and 6 more higher, though it can misrank them, but can't rule out Pt–Sr2 (5.67 Å) and Pt–Sr2 (5.49 Å)."]}, "run_times": {"this_property": ["The learned potential PET-OMat, relaxations of a supercell with an antisite pair, 2 runs (56 atoms): 35 s (16 defect positions) and 56 s (11 defect positions) on 16 vCPUs (Intel Xeon).", "r²SCAN relaxation in a fixed cell, 18 runs (56 atoms, 16 k-points): from 63 s (4 steps) to 8.1 min (29 steps) on 16 vCPUs, summing to 48 min.", "r²SCAN single point, 35 runs: from 40 s (28 atoms, 216 k-points) to 9.1 min (56 atoms, 16 k-points, spin-polarised) on 16 vCPUs, summing to 2.6 h.", "r²SCAN single point (28 atoms, 32 k-points): 27 s on 4 vCPUs (AMD EPYC).", "Together these used 54 vCPU-hours.", "Its runs, timed or not, include those on the perfect crystal."]}}